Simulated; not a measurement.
{"formula": "HfZr3O8", "space_group": "I-42m", "property": "phonon-limited carrier mobility", "of": {"carriers": "electrons"}, "method": {"name": "Iterated Boltzmann equation with all phonons and electron–phonon matrix elements in PBEsol at the structure given, dipoles and quadrupoles included, on bands that our own script fitted to HSE06's, without spin–orbit coupling", "program": "ABINIT 10.8.3, and our DFT code for HSE06's bands", "known_error": "It leaves out defects and polarons, and in our tests on oxides of early transition metals, for KTaO₃'s and anatase's electrons, it gave five and eight times the measured mobilities."}, "notes": ["The mobility is the ordered model's. Order can split the bands' edges, and scattering by disorder is left out, so the disordered alloy's may be several times lower.", "The conductivity mass is the harmonic mean over three axes.", "In an oxide whose conduction band is made of d states, as this one's may be, the electrons drag a distortion of the lattice along. This calculation leaves that out, and gave two such oxides five and eight times their measured mobilities.", "Values without an axis are means over directions.", "The acoustic phonons' share is that of the resistivity's mean over directions, on the coarser mesh of wavevectors.", "The remaining notes are on the crystal's structure and ground state.", "The gap in r²SCAN is typically 20 to 30% too narrow, by our tests."], "caution": "Some of these results are doubtful; see the notes after them.", "values": {"drift_mobility_300K_cm2_per_V_s": 30, "drift_mobility_by_axis_300K_cm2_per_V_s": {"a": 37, "c": 16}, "weighted_mobility_300K_cm2_per_V_s": 28, "diffusion_coefficient_300K_cm2_per_s": 0.78, "momentum_relaxation_time_300K_fs": 15, "acoustic_branches_share_of_resistance_to_nearest_5_percent": 5, "conductivity_mass_300K_in_electron_masses": 0.89, "conductivity_mass_by_axis_300K_in_electron_masses": {"a": 0.69, "c": 2.2}, "density_of_states_mass_of_all_valleys_300K_in_electron_masses": 0.97, "effective_density_of_states_300K_1e19_per_cm3": 2.4, "modelled_seebeck_coefficient_at_1e18_per_cm3_300K_microvolt_per_K": -440, "modelled_highest_power_factor_300K_microwatt_per_cm_K2": 3.3, "electronic_permittivity": 4.7, "static_permittivity": null, "highest_phonon_energy_meV": 94}, "structure": {"cell": {"a": 5.084, "c": 10.444}, "sites": [["Hf", "2a", 0, 0, 0], ["Zr", "2b", 0, 0, 0.5], ["Zr", "4d", 0, 0.5, 0.25], ["O", "8i", 0.2487, 0.2487, 0.098], ["O", "8i", 0.2501, 0.2501, 0.8487]], "relaxed_in": "r²SCAN", "starting_structure": "an ordered model of a disordered alloy, made by putting other elements into a structure from the Materials Project or the Crystallography Open Database and relaxing it with the learned potential PET-OMat"}, "ground_state": {"method": "r²SCAN", "program": "our DFT code", "energy_above_hull_meV_per_atom": 32, "magnetic_order": "none"}, "notes_on_the_results": {"notes": ["The electrons lie in one valley at Γ. The band's next minimum is 0.31 eV further from the gap, in two valleys at the zone-boundary point k = (0.5, 0.5, 0) in the cell's reciprocal vectors.", "The permittivities are PBEsol's, with its gap widened by 1.73 eV, as much as HSE06 widens it between PBEsol's edges. With so large a part from the lattice, this calculation tends to overstate the static permittivity, sometimes twofold or more. 1/ε∞ − 1/ε₀, together with the polar phonons' energy, sets how strongly those of long wavelength scatter. At shorter wavelengths the scattering keeps more of PBEsol's own screening.", "The Seebeck coefficient and the power factor are from a model with these carriers alone, in which the conductivity is a power of the energy, fitted to the Boltzmann equation's solution. The power factor is the highest within the doping that the model covers, at about 3 × 10¹⁹ per cm³. The model leaves out scattering by dopants, screening by their carriers, and phonon drag. In our tests on 19 samples of seven crystals, within the doping that it covers, the model gave 0.3 to 1.4 times the measured Seebeck coefficients, and typically 0.8 times. It gave 1.2 to 6 times four measured power factors. Whether a crystal with so wide a gap can be doped that far isn't calculated. With a third as many wavevectors the power factor is 17% higher.", "With PBEsol's own bands (conductivity mass 0.87 mₑ) and electronic permittivity (5.4), the mobility would be about the same. With a third as many wavevectors for the carriers, the mobility is 18% higher, so a finer mesh would probably lower it further. That is for the mean. The coarser mesh gives 43 in the basal plane and 18 along c.", "The static permittivity comes out at about 83, and is too unsure to be among the values."]}, "run_times": {"this_property": ["ABINIT, PBEsol search for band valleys with its ground state (12 atoms): 9.3 min on 32 vCPUs (AMD EPYC).", "ABINIT, PBEsol DFPT electron–phonon coupling with its ground state and iterative Boltzmann mobilities (12 atoms, 3×3×3 q-mesh, k-meshes up to 30×30×30 near the band edge): 2.3 h on 60 vCPUs (AMD EPYC)."]}}